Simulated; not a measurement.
{"what": "The passage of one B atom through monolayer 1H-MoS₂ with one S vacancy in the upper face.", "series": ["Non-metal atoms through monolayer 1H-MoS₂ with one S vacancy in the upper face (the atom changes)", "B atoms through openings in monolayer 1H-MoS₂ (the opening changes)", "B atoms through sheets with one chalcogen vacancy in the upper face (the sheet changes)"], "method": "Plane-wave PAW DFT in VASP 6.6.1, with Gaussian smearing of 0.01 eV, and a correction of the energy for the cell's dipole. Structures, and every value that names no other method, are from r²SCAN+rVV10 on Γ alone, at its own lattice constant. Structures, paths and vibrations are on quicker settings (450 eV, coarser grids and softer datasets), and the values under energies are single points at 500 eV. At each minimum and top the next lower total moment was tried too. So was the next higher, if the free guest and the empty sheet have that much, if moments were opposed, or if the gap for turning a spin was under 1.2 eV. Where a low-lying state had two or more unpaired electrons on separate atoms, one start with those opposed was tried as well. The values of HSE06+D3(BJ), rev-vdW-DF2, RPBE+D3(0) are single points at those structures, from r²SCAN+rVV10's lowest spin state and any of another total within 0.4 eV, and not their own minima or saddles. D3 is added by the library dftd3, with no three-body term. Each value under energies includes the change that r²SCAN+rVV10 gave on a shifted 2×2 k-mesh. The periodic cell is neutral, with one guest, and the sheet free-standing, with no substrate or field. Spin is collinear, with no spin–orbit coupling. Energies are static, with no zero-point or thermal terms, except where they say so.", "search": "The learned potential PET-MAD-S 1.6 proposed the structures: it dropped the atom on up to ten spots of each face (or of one, where they're alike) and put it at 16 random places in the sheet, all within 2.4 Å of the defect's middle, and relaxed 14 ways through, of which 1 had its minima relaxed in DFT. The minima and tops given here were then relaxed in r²SCAN+rVV10, with every atom free and the cell fixed, by our own optimiser. A hop's images were roughly relaxed across it, each with a spring to its proposed place, and its saddle was then converged with no spring. A saddle's order was tested only in the guest's own vibrations. The atom was also dropped into the widest channel in r²SCAN+rVV10 itself, and straight over the potential's best landing if that lay within the sheet and no other drop had reached it. The path is the lowest over all those hops, which may be joined through copies by symmetry. Hops that looked far lower than the highest weren't climbed. No path was tried on which the atom stays behind in place of one of the sheet's, or carries one away, so a lower route may exist.", "lab_check": "This kind missed its only measured barrier: r²SCAN+rVV10 gives 4.2 eV for H through flat graphene, four times the 1.0 eV that one lab infers for it (Sun et al., arXiv:1912.09220), perhaps of another process. H's binding to graphene is within 3% of a value inferred from its lifetime on graphite, and Si's bond in graphene's vacancy within 4% of its imaged length. Six of seven observed sites or moments are right. The exception is H on h-BN, which is seen on B in a thin film, and here rests unbonded. Nothing is checked for the chalcogenides, or for a barrier at a defect.", "known_errors": "The search can miss a lower path or minimum. Two random cases that were searched again, harder and from another seed, gave the same within 1 meV, which is too few to say how often. The cell's size is still untested for atoms. The other functionals are at the main one's lattice constant, so part of their spread is strain. In graphene and h-BN, RPBE gains about 0.8 eV for each Å by which the sheet's bonds lengthen in all, which can be most of a low barrier, and rev-vdW-DF2 a third of that. ", "definitions": "A minimum counts if the guest has pulled none of the sheet's atoms from its place and lies within 3.2 Å of the defect's axis, or else only where no other was found. A landing is the lowest such one that an atom dropped from that side relaxed into, which can lie within the sheet, or any lower one on the paths at over 2.1 Å from the middle on that side, if the way from there has the same top. A barrier is the path's top over that landing, so it leaves out the energy to get away again afterwards. The binding energy is the free atom's and the empty sheet's, less that of the deepest minimum that counts, which needn't lie on the path. A height is over the sheet's middle plane, as that lies about the atom.", "empty_sheet": {"cell": "Mo27S53", "lattice_constant_A": 3.176, "faces_are_alike": false, "widest_straight_channel_radius_to_the_nuclei_A": 1.77, "cell_moment_muB": 0, "gap_between_the_cells_levels_at_Γ_eV": {"r²SCAN+rVV10": 1.26, "HSE06+D3(BJ)": 1.72}, "about": "It was relaxed from the lowest form that an earlier search, in our DFT code, had found from starts near the plain cut. One whose atoms have hopped to other sites could be lower.", "largest_move_as_the_opening_relaxed_A": 0.1}, "free_atom_moment_muB": {"r²SCAN+rVV10": 1.0, "HSE06+D3(BJ)": 1.0, "rev-vdW-DF2": 1.0, "RPBE+D3(0)": 1.0}, "outcome": "In r²SCAN+rVV10 the top lies 2.9 eV under the free atom, so the barrier and any rate are only those of moving between two bound sites, and not of getting free.", "energies": {"barrier_from_above_eV": {"r²SCAN+rVV10": 2.25, "HSE06+D3(BJ)": 2.01, "rev-vdW-DF2": 2.2, "RPBE+D3(0)": 2.22}, "barrier_from_below_eV": {"r²SCAN+rVV10": 0.75, "HSE06+D3(BJ)": 0.36, "rev-vdW-DF2": 0.63, "RPBE+D3(0)": 0.87}, "binding_energy_eV": {"r²SCAN+rVV10": 5.14, "HSE06+D3(BJ)": 5.49, "rev-vdW-DF2": 5.05, "RPBE+D3(0)": 4.91}, "top_over_the_free_atom_eV": {"r²SCAN+rVV10": -2.89, "HSE06+D3(BJ)": -3.48, "rev-vdW-DF2": -2.85, "RPBE+D3(0)": -2.7}, "deepest_minimum_over_an_adatom_on_the_perfect_sheet_eV": {"r²SCAN+rVV10": -2.34, "HSE06+D3(BJ)": -2.53, "rev-vdW-DF2": -2.37, "RPBE+D3(0)": -2.16}, "top_over_an_adatom_on_the_perfect_sheet_eV": {"r²SCAN+rVV10": -0.09, "HSE06+D3(BJ)": -0.53, "rev-vdW-DF2": -0.17, "RPBE+D3(0)": 0.06}}, "agreement": {"barrier_from_above": "The 4 functionals span 0.24 eV (11% of r²SCAN+rVV10's value), and agree on the sign.", "binding_energy": "The 4 functionals span 0.58 eV (11% of r²SCAN+rVV10's value), and agree on the sign.", "top_over_the_free_atom": "The 4 functionals span 0.78 eV (27% of r²SCAN+rVV10's value), and agree on the sign."}, "the_guest's_vibrations_per_cm": {"about": "Harmonic, and negative where imaginary. The sheet is held still, so the top's lowest, which is taken as the one along the path, can be real. Those under about 100, or 200 for H, are within the noise.", "at_the_landing_from_above": [406, 461, 616], "at_the_top": [-148, 430, 964]}, "what_zero_point_energy_would_add_to_the_barrier_eV": -0.01, "rates": {"about": "Passages a second of an atom at the upper landing, by harmonic transition-state theory with no tunnelling: the prefactor times exp(−barrier/kT). The prefactor has only the guest's own vibrations and zero-point energy, with the sheet held still and soft or imaginary modes taken as at least 50 cm⁻¹, so it's rough, by a factor of ten or more. It leaves out getting away on the far side, and the atom's leaving, pairing or etching the sheet by easier ways.", "at_25_C": {"log10_of_the_prefactor_per_s": 12.8, "log10_of_the_rate_per_s": {"r²SCAN+rVV10": -25.2, "HSE06+D3(BJ)": -21.2, "rev-vdW-DF2": -24.4, "RPBE+D3(0)": -24.7}, "spread_in_decades": 4.1}, "at_400_C": {"log10_of_the_prefactor_per_s": 12.9, "log10_of_the_rate_per_s": {"r²SCAN+rVV10": -4.0, "HSE06+D3(BJ)": -2.2, "rev-vdW-DF2": -3.6, "RPBE+D3(0)": -3.7}, "spread_in_decades": 1.8}}, "landing_from_above": {"height_A": 0.86, "nearest_neighbours_A": {"Mo": [2.07, 2.11, 2.17]}, "moment_in_the_guest's_paw_sphere_muB": 0.05, "guest_bader_charge_e": -0.27, "largest_move_of_a_sheet_atom_A": 0.16, "cell_moment_muB": {"r²SCAN+rVV10": 1.0, "HSE06+D3(BJ)": 1.0, "rev-vdW-DF2": 1.0, "RPBE+D3(0)": 1.0}, "gap_between_the_cells_levels_at_Γ_eV": {"r²SCAN+rVV10": 0.39, "HSE06+D3(BJ)": 0.76}}, "landing_from_below": {"height_A": -1.51, "nearest_neighbours_A": {"S": [1.84, 1.84, 2.0], "Mo": [2.06]}, "moment_in_the_guest's_paw_sphere_muB": 0.02, "guest_bader_charge_e": 1.18, "largest_move_of_a_sheet_atom_A": 0.58, "sheet_bonds_opened": ["Mo–S from 2.39 to 3.13 Å", "Mo–S from 2.39 to 3.09 Å"], "cell_moment_muB": {"r²SCAN+rVV10": 1.0, "HSE06+D3(BJ)": 1.0, "rev-vdW-DF2": 1.0, "RPBE+D3(0)": 1.0}, "gap_between_the_cells_levels_at_Γ_eV": {"r²SCAN+rVV10": 0.76, "HSE06+D3(BJ)": 1.22}}, "top_of_the_path": {"height_A": -0.16, "nearest_neighbours_A": {"Mo": [1.96, 2.12, 2.14], "S": [2.02]}, "moment_in_the_guest's_paw_sphere_muB": 0.01, "guest_bader_charge_e": 0.16, "largest_move_of_a_sheet_atom_A": 0.48, "cell_moment_muB": {"r²SCAN+rVV10": 1.0, "HSE06+D3(BJ)": 1.0, "rev-vdW-DF2": 1.0, "RPBE+D3(0)": 1.0}, "largest_opposed_moments_in_the_atoms'_spheres_muB": {"r²SCAN+rVV10": [0.53, -0.12], "HSE06+D3(BJ)": [0.65, -0.23]}, "gap_between_the_cells_levels_at_Γ_eV": {"r²SCAN+rVV10": 0.59, "HSE06+D3(BJ)": 1.16}, "energy_of_deforming_the_sheet_alone_eV": 2.29}, "path": {"about": "From above to below, in r²SCAN+rVV10 on the quicker settings and the coarser mesh. Energies count from the landing from above, and the images' include the smearing's entropy. Images are only roughly relaxed, on springs, and can lie a few per cent over a saddle. Of two humps in a hop that mirror each other only one was climbed.", "steps": [{"minimum_eV": 0.0, "height_A": 0.86, "nearest_neighbours_A": {"Mo": [2.07, 2.11, 2.17]}}, {"hop": "climbed", "top_eV": 2.22, "images_height_A": [0.86, 0.81, 0.94, 0.88, 0.64, 0.23, -0.16, -0.77, -1.14, -1.51, -0.95], "images_eV": [0.0, 0.32, 1.19, 1.79, 1.95, 2.13, 2.22, 2.0, 1.92, 2.09, 1.86], "images_cell_moment_muB": [1.0, 1.0, 1.0, 1.0, 1.0, 1.0, 1.0, 1.0, 1.0, 1.0, 1.0], "its_dips_relaxed": [{"minimum_eV": 1.86, "height_A": -0.94, "nearest_neighbours_A": {"S": [1.94, 1.96, 1.97], "Mo": [2.17, 2.17, 2.31]}}]}, {"minimum_eV": 1.86, "height_A": -0.95, "nearest_neighbours_A": {"S": [1.94, 1.96, 1.97], "Mo": [2.17, 2.17, 2.31]}}, {"hop": "climbed", "top_eV": 2.08, "images_height_A": [-0.95, -0.91, -0.98, -1.06, -1.19, -1.33, -1.42, -1.52, -1.64, -1.64, -1.51], "images_eV": [1.86, 1.97, 2.08, 1.8, 1.65, 1.55, 1.57, 1.61, 1.51, 1.48, 1.45], "images_cell_moment_muB": [1.0, 1.0, 1.0, 1.0, 1.0, 1.0, 1.0, 1.0, 1.0, 1.0, 1.0], "its_dips_relaxed": [{"minimum_eV": 1.54, "height_A": -1.33, "nearest_neighbours_A": {"S": [1.75, 1.85], "Mo": [2.03]}}]}, {"minimum_eV": 1.45, "height_A": -1.51, "nearest_neighbours_A": {"S": [1.84, 1.84, 2.0], "Mo": [2.06]}}], "crosses_this_far_from_the_axis_A": 1.8}, "structures": {"about": "Cartesian positions in Å, from r²SCAN+rVV10, of the guest and then of 24 of the sheet's atoms about its way.", "cell": [[14.29, 8.25, 0.0], [-14.29, 8.25, 0.0], [0.0, 0.0, 17.0]], "empty": ["Mo 3.14 -1.81 -0.03", "S 4.72 -2.73 1.55", "S 4.76 -2.75 -1.56", "Mo 1.53 0.89 -0.08", "S 3.08 0.00 1.52", "S 3.17 0.02 -1.60", "Mo 4.74 0.92 0.00", "Mo -1.53 0.89 -0.08", "S 0.00 0.00 -1.66", "S -1.54 2.67 1.52", "S -1.60 2.73 -1.60", "Mo 0.00 3.63 -0.03", "S 1.54 2.67 1.52", "S 1.60 2.73 -1.60", "Mo 3.17 3.65 0.00", "Mo -3.14 -1.81 -0.03", "S -1.54 -2.67 1.52", "S -1.56 -2.75 -1.60", "Mo 1.58 -4.57 0.00", "Mo 0.00 -1.77 -0.08", "S 1.54 -2.67 1.52", "S 1.56 -2.75 -1.60", "S -3.08 0.00 1.52", "S -3.17 0.02 -1.60"], "landing_from_above": ["B 0.05 -0.08 0.83", "Mo 3.17 -1.84 -0.01", "S 4.75 -2.75 1.57", "S 4.78 -2.76 -1.55", "Mo 1.63 0.99 -0.07", "S 3.13 0.01 1.54", "S 3.21 0.00 -1.59", "Mo 4.77 0.91 0.00", "Mo -1.63 0.97 -0.06", "S 0.00 0.00 -1.56", "S -1.56 2.73 1.54", "S -1.60 2.80 -1.61", "Mo 0.01 3.67 -0.03", "S 1.58 2.75 1.55", "S 1.61 2.81 -1.62", "Mo 3.18 3.68 0.00", "Mo -3.17 -1.85 -0.02", "S -1.58 -2.75 1.54", "S -1.64 -2.80 -1.62", "Mo 1.60 -4.59 -0.01", "Mo -0.02 -1.93 -0.08", "S 1.56 -2.74 1.54", "S 1.63 -2.79 -1.61", "S -3.13 0.00 1.53", "S -3.21 0.00 -1.59"], "landing_from_below": ["B 1.83 1.04 -1.54", "Mo 3.14 -1.82 -0.04", "S 4.72 -2.73 1.54", "S 4.76 -2.75 -1.57", "Mo 1.29 0.76 0.43", "S 3.15 -0.05 1.60", "S 3.29 -0.03 -1.85", "Mo 4.74 0.93 -0.03", "Mo -1.56 0.93 -0.06", "S 0.09 0.05 -1.57", "S -1.56 2.71 1.53", "S -1.62 2.75 -1.59", "Mo -0.01 3.63 -0.03", "S 1.53 2.76 1.62", "S 1.62 2.84 -1.83", "Mo 3.18 3.64 -0.02", "Mo -3.13 -1.81 -0.02", "S -1.53 -2.68 1.54", "S -1.56 -2.75 -1.59", "Mo 1.58 -4.59 0.00", "Mo 0.03 -1.81 -0.06", "S 1.56 -2.70 1.53", "S 1.57 -2.77 -1.59", "S -3.09 0.01 1.54", "S -3.16 0.02 -1.59"], "top_of_the_path": ["B 1.67 -0.58 -0.21", "Mo 3.18 -2.06 -0.07", "S 4.76 -2.82 1.56", "S 4.82 -2.85 -1.61", "Mo 1.48 1.36 -0.08", "S 2.93 -0.03 1.41", "S 3.07 -0.01 -1.54", "Mo 4.70 0.91 0.01", "Mo -1.52 1.01 -0.08", "S 0.04 -0.01 -1.56", "S -1.53 2.76 1.55", "S -1.61 2.82 -1.60", "Mo -0.03 3.79 -0.03", "S 1.52 2.95 1.63", "S 1.57 3.02 -1.69", "Mo 3.15 3.76 0.01", "Mo -3.11 -1.83 -0.02", "S -1.51 -2.74 1.51", "S -1.61 -2.81 -1.64", "Mo 1.61 -4.69 -0.01", "Mo 0.11 -2.04 -0.14", "S 1.60 -2.86 1.56", "S 1.64 -2.99 -1.70", "S -3.02 0.02 1.52", "S -3.13 0.01 -1.58"]}, "run_times": ["r²SCAN+rVV10 relaxations of the perfect sheet's unit in VASP, at eight lattice constants (3 atoms): 1,317 s on 8 vCPUs (AMD EPYC).", "r²SCAN+rVV10 relaxation in VASP, with any trials of other spin states, 13 runs (80 to 81 atoms): 375 to 19,435 s each on 32 vCPUs (AMD EPYC, Intel Xeon).", "a search for resting places and paths, by the learned potential PET-MAD-S 1.6 (81 atoms): 947 s on 8 vCPUs (AMD EPYC).", "r²SCAN+rVV10 relaxation of one image across its path, in VASP, 28 runs (81 atoms): 1,413 to 18,207 s each on 16 vCPUs (AMD EPYC, Intel Xeon).", "r²SCAN+rVV10 search for a saddle in VASP, with the guest's vibrations and any trials of other spin states there, 2 runs (81 atoms): 3,815 to 9,100 s each on 32 vCPUs (AMD EPYC, Intel Xeon).", "r²SCAN+rVV10 search for a saddle in VASP, which didn't settle, 2 runs (81 atoms): 13,244 to 20,943 s each on 32 vCPUs (AMD EPYC, Intel Xeon).", "single points in VASP, with any trials of other spin states, by r²SCAN+rVV10, rev-vdW-DF2, RPBE+D3(0), 4 runs (80 to 81 atoms): 4,031 to 12,928 s each on 16 vCPUs (AMD EPYC, Intel Xeon).", "single points in VASP, with any trials of other spin states, by r²SCAN+rVV10, HSE06+D3(BJ), 4 runs (80 to 81 atoms): 2,617 to 7,823 s each on 32 vCPUs (AMD EPYC, Intel Xeon).", "single points in VASP, with any trials of other spin states, by r²SCAN+rVV10 (80 atoms): 4,285 s on 16 vCPUs (AMD EPYC).", "the guest's vibrations by finite differences, in r²SCAN+rVV10, in VASP (81 atoms): 4,227 s on 16 vCPUs (AMD EPYC).", "single points in VASP, with any trials of other spin states, by r²SCAN+rVV10, rev-vdW-DF2, RPBE+D3(0) (1 atoms): 1,488 s on 8 vCPUs (AMD EPYC).", "single points in VASP, with any trials of other spin states, by r²SCAN+rVV10, HSE06+D3(BJ) (1 atoms): 680 s on 8 vCPUs (AMD EPYC).", "single points in VASP, with any trials of other spin states, by r²SCAN+rVV10 (1 atoms): 112 s on 8 vCPUs (AMD EPYC)."]}